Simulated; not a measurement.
{"formula": "BaSr3Si2", "space_group": "Pmc2_1", "property": "Seebeck coefficient against doping and temperature", "of": {"carriers": "holes"}, "method": {"name": "Boltzmann equation at a constant relaxation time, on r²SCAN's bands with spin–orbit coupling", "program": "The DFT code and BoltzTraP2 26.3.1", "known_error": "In our tests on 18 doped crystals with gaps under 1 eV in r²SCAN, it missed 76 measured coefficients by 24 μV/K in the median, and nine in ten by under 100. Our checks add no k-points between the lines that a note describes, so a value can occasionally be off by several times what they show, above all where many bands cross near an edge, as in a supercell."}, "notes": ["The undoped values hang on the gap, and the coefficient above all on the assumption that electrons and holes have the same relaxation time. At 300 K they hold only for a perfect crystal, since a real one's defects can outnumber so few carriers.", "Each mass is that of one parabolic band with as many holes and the same conductivity or Seebeck coefficient. Those are of the holes alone, and count the undoped crystal's own among them.", "The values without an axis are for grains of all orientations side by side.", "While one sign of carrier conducts, the coefficient depends on how the relaxation time changes with energy, and not on its length. The second set of values has scattering in proportion to the density of states, which in doped crystals missed measurements by more, nearly always falling short, and sometimes had the wrong sign.", "The highest power factor is sought among the dopings of 10¹⁷ to 10²¹ per cm³ that give the coefficient the carriers' own sign, and leave the Fermi level within 0.5 eV of the gap.", "Doping only moves the Fermi level in the static crystal's bands, which is crude at 10²¹ per cm³. Phonon drag and polarons are left out, and whether the crystal can be so doped or so heated isn't calculated."], "caution": "Some of these results are doubtful; see the notes after them.", "values": {"net_doping_per_cm3": [1e+18, 1e+19, 1e+20, 1e+21], "seebeck_coefficient_microvolt_per_K": {"300 K": [417, 226, 77, 48], "600 K": [117, 320, 161, 81], "900 K": [-111, 65, 234, 117]}, "seebeck_coefficient_with_scattering_by_density_of_states_microvolt_per_K": {"300 K": [361, 171, 22, -65], "600 K": [-140, 222, 79, -54], "900 K": [-191, -133, 113, -14]}, "seebeck_coefficient_by_axis_microvolt_per_K": {"a": {"300 K": [414, 222, 70, 19], "600 K": [149, 308, 144, 47], "900 K": [-96, 73, 209, 84]}, "b": {"300 K": [434, 242, 86, null], "600 K": [null, 345, 209, null], "900 K": [-183, null, 298, null]}, "c": {"300 K": [444, 254, 114, 71], "600 K": [68, 376, 226, 116], "900 K": [-111, 86, 294, 152]}}, "conductivity_over_relaxation_time_1e18_per_ohm_m_s": {"300 K": [0.084, 0.8, 5.7, 19], "600 K": [0.13, 0.52, 4.0, 16], "900 K": [0.69, 0.64, 2.4, 13]}, "conductivity_over_relaxation_time_by_axis_1e18_per_ohm_m_s": {"a": {"300 K": [0.21, 2.0, 14, 32], "600 K": [0.29, 1.2, 9.2, 28], "900 K": [1.4, 1.3, 5.2, 22]}, "b": {"300 K": [0.015, 0.15, 1.2, null], "600 K": [0.038, 0.11, 0.96, null], "900 K": [0.29, 0.23, 0.74, null]}, "c": {"300 K": [0.022, 0.22, 2.1, 18], "600 K": [0.055, 0.2, 1.9, 13], "900 K": [0.37, 0.34, 1.4, 10]}}, "undoped_seebeck_coefficient_microvolt_per_K": {"300 K": -96, "600 K": -99, "900 K": -128}, "undoped_seebeck_coefficient_with_scattering_by_density_of_states_microvolt_per_K": {"300 K": -419, "600 K": -253, "900 K": -194}, "undoped_seebeck_coefficient_by_axis_microvolt_per_K": {"a": {"300 K": -19, "600 K": -63, "900 K": -113}, "b": {"300 K": -368, "600 K": -242, "900 K": -196}, "c": {"300 K": -322, "600 K": -156, "900 K": -130}}, "undoped_conductivity_over_relaxation_time_1e18_per_ohm_m_s": {"300 K": 0.0018, "600 K": 0.13, "900 K": 0.71}, "undoped_conductivity_over_relaxation_time_by_axis_1e18_per_ohm_m_s": {"a": {"300 K": 0.004, "600 K": 0.28, "900 K": 1.4}, "b": {"300 K": 0.00054, "600 K": 0.047, "900 K": 0.3}, "c": {"300 K": 0.00073, "600 K": 0.061, "900 K": 0.38}}, "undoped_carriers_of_each_sign_per_cm3": {"300 K": 8600000000000000.0, "600 K": 8.5e+17, "900 K": 6.8e+18}, "fermi_level_below_the_valence_band_top_eV": {"300 K": [-0.06, 0.0, 0.11, 0.28], "600 K": [-0.18, -0.08, 0.06, 0.24], "900 K": [-0.23, -0.19, -0.02, 0.19]}, "conductivity_mass_in_electron_masses": {"300 K": [0.34, 0.35, 0.49, 1.5], "600 K": [0.54, 0.55, 0.7, 1.8], "900 K": [1.0, 1.0, 1.2, 2.2]}, "seebeck_mass_in_electron_masses": {"300 K": [0.55, 0.56, 0.57, 1.6], "600 K": [0.66, 0.66, 0.73, 1.4], "900 K": [0.95, 0.95, 1.0, 1.5]}, "highest_power_factor_over_relaxation_time_1e10_W_per_m_K2_s": {"300 K": 4.6, "600 K": null, "900 K": 18}, "doping_at_that_power_factor_per_cm3": {"300 K": 3e+19, "600 K": null, "900 K": 5e+20}, "seebeck_coefficient_at_that_power_factor_microvolt_per_K": {"300 K": 157, "600 K": null, "900 K": 143}, "gap_of_these_bands_eV": 0.34}, "structure": {"cell": {"a": 5.198, "b": 9.618, "c": 8.353}, "sites": [["Ba", "2a", 0, 0.0756, 0], ["Sr", "2a", 0, 0.3314, 0.3726], ["Sr", "2b", 0.5, 0.174, 0.6678], ["Sr", "2b", 0.5, 0.4254, 0.0439], ["Si", "2a", 0, 0.3547, 0.7589], ["Si", "2b", 0.5, 0.1516, 0.2786]], "relaxed_in": "r²SCAN", "starting_structure": "a calculated one from the Alexandria database"}, "ground_state": {"method": "r²SCAN", "program": "dft", "energy_above_hull_meV_per_atom": 4, "magnetic_order": "none"}, "notes_on_the_results": {"notes": ["The undoped crystal's own electrons and holes change the coefficient by 10 μV/K or more up to 10¹⁹ per cm³ at 600 K and up to 10²⁰ at 900 K, and the second set's often at heavier doping and lower temperature too. Those values, of which some even have their sign reversed, hang on the gap, and on giving electrons and holes the same relaxation time. r²SCAN usually makes a gap too narrow. HSE06 gives these bands a gap of 0.56 eV.", "The bands have a gap of 0.34 eV, against a gap of 0.34 eV without spin–orbit coupling.", "Within 0.3 eV of their top, the valence bands have maxima at Γ (one valley), at a point near k = (0, 0.25, 0) (2 valleys, in one spin–orbit branch, 0.24 eV lower), at Γ (one valley, in one spin–orbit branch, 0.25 eV lower) and at the zone-boundary point k = (0.5, 0, 0) (one valley, 0.26 eV lower). Here k is in the reciprocal axes of the conventional cell. Valleys with a barrier of under 15 meV between them count as one. Where the coupling parts the spins, a valley that is named for a point may lie beside it. Where two bands cross, the interpolation can make the crossing look like a valley.", "The sums count the calculated bands' states within 1.2 eV of the band edges, with BoltzTraP2's limit on the Fermi function's argument (fd._FD_XMAX) set to 60. For the second set, our script finds the mean squared velocity at each energy in bins of 0.005 meV, on up to eight randomly shifted k-meshes.", "BoltzTraP2 interpolated the bands from 288 k-points that symmetry leaves distinct, and misses further points near the edges by about 3 meV. The crystal's lattice planes lie up to 9.6 Å apart, so each k-point near a band edge was put on a line of 12 across the zone, at right angles to those planes. As a check, the sums were repeated with lines of half as many, and with a Fourier series that is smoother from one line to the next, each time with other random shifts. That changes the given tables of Seebeck coefficients and conductivities by 4% or less, with a coefficient's size taken as at least 86 μV/K and at most 500. Any that it changes by over 5%, or doesn't give, is null, as is an axis's coefficient wherever its conductivity is. So is any mass or power factor that rests on one, or itself changes by over 10%, or whose best doping isn't settled.", "The remaining notes are on the crystal's structure and ground state.", "In r²SCAN, a gap as narrow as this crystal's is often half the real one, or less."]}, "run_times": {"this_property": ["r²SCAN+SOC single point with band energies, 4 runs (12 atoms, 54 k-points): from 42 s (bands at 16 k-points) to 59 s (bands at 24 k-points) on 16 vCPUs (Intel Xeon), summing to 3.5 min.", "r²SCAN+SOC single point with band energies (12 atoms, 54 k-points, bands at 216 k-points): 5.8 min on 16 vCPUs (Intel Xeon).", "BoltzTraP2, band interpolation and Boltzmann transport, 3 runs (12 atoms, 30 bands): from 31 s to 42 s (both of those: 288 irreducible k-points) on 4 vCPUs (Intel Xeon), summing to 1.8 min.", "BoltzTraP2, band interpolation and search for valleys (12 atoms, 30 bands, 78 irreducible k-points): 6 s on 4 vCPUs (AMD EPYC).", "Together these used 2.6 vCPU-hours."]}}